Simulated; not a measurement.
{"material": "amorphous Ge₄₅Te₅₅", "family": "selector and phase-change alloys", "design": {"base": "Te", "second": "Ge", "second_percent": 45, "third": null, "third_percent": 0, "fourth": null, "fourth_percent": 0}, "nominal_atomic_percent": {"Ge": 45.0, "Te": 55.0}, "method": "One cell of this glass, which learned potentials quenched from the melt and DFT then relaxed. One cell's values scatter about the glass's. The melts were cooled under a load, which was chosen to bring six trial glasses near their measured densities. So fast a quench leaves more disorder than a real glass has, and the composition may really crystallise or unmix. VASP then calculated the cells in r²SCAN+rVV10 at one k-point, without spin. A learned potential proposes how the ions follow a strain or a field, and directions in which it slides are pinned. That can leave one cell's modulus a fifth too high. The moduli are Voigt's averages, an upper bound. Neighbours are counted within 0.4 Å of the sum of their covalent radii but not across four-membered rings, and their means are over the atoms. The mean bond length averages each kind of bond's median. The formation energy is from the elements' crystals and molecules, with no correction. The electrons' responses are plain r²SCAN's. The spectrum is of independent electrons on a finer mesh, with the empty bands raised by HSE06's shift. Tauc's line is fitted where α is 100,000 to 400,000 per cm. The index is at 1550 nm, from that spectrum alone. The index leaves out the defects' absorption, below the Tauc gap or under 0.25 eV in r²SCAN. A nearly gapless cell's index can be a fifth from the others'.", "check_against_measurements": {"summary": "Against measurements on chalcogenide films and glasses, this method's mean error, and its root-mean-square error in a change, were: density 3% low and 4% (32 cases, and 1 with no value); Young's modulus 14% low and 20% (32 cases); index 7% high and 11% (18 cases); dielectric constant κ 4% high and 24% (8 cases, and 2 with no value); Tauc gap 22% low and 29% (27 cases). Over amorphous materials of all sorts, they were 1% high and 2% for 50 bond lengths, and 1% high and 13% for 53 coordination numbers. Between like materials the Tauc gap did no better than predicting no change. There were too few cases to judge dielectric constant κ. No formation energy or thermal conductivity was compared.", "properties": {"density": {"bar": "met", "least_change_taken_as_resolved": "10%"}, "Young's modulus": {"bar": "missed, with an error in a change of 20%, against a bar of 13% and 44% for predicting no change", "least_change_taken_as_resolved": "22%"}, "refractive index": {"bar": "missed, with an error in a change of 11%, against a bar of 3.5% and 22% for predicting no change", "least_change_taken_as_resolved": "13%"}, "mean bond length": {"bar": "missed, with an error in a change of 2.7% among films, against a bar of 2% and 22% for predicting no change", "least_change_taken_as_resolved": "4%"}, "mean coordination number": {"bar": "missed, with an error in a change of 13% (15% among films), against a bar of 10% and 69% for predicting no change", "least_change_taken_as_resolved": "17%"}}, "failed": {"Tauc gap, between like materials": "an error in a change of 29%, against a bar of 9% and 24% for predicting no change"}}, "atoms_in_the_cell": {"Ge": 45, "Te": 55}, "density_g_per_cm3": 5.584, "youngs_modulus_gpa": 29.507, "mean_coordination": 2.88, "mean_bond_length_angstrom": 2.728, "formation_energy_ev_per_atom": 0.06, "refractive_index": 4.625, "bulk_modulus_gpa": 21.137, "shear_modulus_gpa": 11.641, "hse06_gap_between_levels_at_gamma_ev": 0.262, "failures": ["It gave no response to a field. Its gap in r²SCAN is under 0.25 eV, which is too narrow for a finite field."], "structure_from_the_learned_potential": {"cubic_cell_side_angstrom": 14.404, "positions_angstrom": {"Ge": [[10.601, 12.504, 4.121], [7.213, 6.844, 12.516], [9.247, 11.201, 0.246], [11.403, 13.344, 9.3], [5.18, 0.661, 6.384], [5.524, 8.301, 11.189], [12.102, 3.991, 5.403], [13.889, 1.974, 11.108], [12.925, 9.682, 8.445], [7.354, 9.579, 3.739], [7.618, 3.253, 6.358], [0.513, 4.4, 5.196], [3.54, 1.722, 4.672], [7.603, 1.615, 9.76], [9.293, 4.961, 9.334], [5.317, 7.113, 1.504], [1.368, 8.259, 1.24], [3.124, 0.854, 9.528], [3.476, 0.994, 13.588], [11.288, 4.826, 1.265], [1.574, 7.901, 4.911], [0.955, 2.954, 1.214], [9.205, 10.615, 10.312], [0.904, 5.444, 12.597], [0.962, 4.631, 8.987], [8.507, 2.204, 1.709], [11.051, 0.933, 13.821], [4.297, 5.441, 5.68], [8.546, 3.584, 12.973], [11.35, 6.764, 12.399], [1.629, 12.169, 6.78], [11.233, 8.043, 5.307], [9.354, 7.159, 1.685], [6.041, 11.113, 2.145], [1.959, 9.037, 11.972], [2.548, 8.587, 8.071], [2.433, 11.178, 4.4], [3.805, 14.296, 2.891], [6.886, 0.793, 3.094], [9.447, 6.348, 5.851], [12.634, 13.673, 7.146], [1.5, 13.942, 13.365], [2.44, 11.925, 0.288], [5.701, 11.896, 10.935], [9.542, 11.461, 6.414]], "Te": [[7.748, 0.469, 5.638], [0.66, 0.23, 7.228], [12.207, 11.259, 10.579], [9.411, 4.142, 4.426], [3.429, 3.264, 0.509], [2.502, 3.614, 6.908], [12.565, 12.264, 2.182], [0.426, 10.211, 13.98], [5.506, 2.545, 8.248], [0.562, 2.17, 3.66], [4.987, 12.45, 4.317], [13.669, 6.88, 11.036], [10.301, 9.231, 7.685], [3.782, 9.303, 2.165], [5.418, 3.502, 4.051], [8.101, 12.203, 12.358], [2.394, 5.777, 3.648], [5.076, 13.921, 0.615], [9.314, 7.709, 11.019], [6.748, 7.03, 3.821], [14.091, 5.198, 0.61], [3.819, 8.962, 5.815], [9.948, 9.467, 3.248], [11.344, 0.475, 5.274], [9.575, 2.523, 8.125], [7.018, 4.067, 10.952], [0.064, 9.436, 3.533], [13.242, 11.316, 6.232], [4.247, 13.173, 7.985], [1.695, 10.787, 9.136], [11.204, 0.877, 10.982], [0.887, 13.973, 10.803], [2.907, 6.912, 13.443], [4.952, 0.625, 11.516], [8.292, 1.049, 13.681], [11.554, 12.649, 14.066], [8.486, 12.962, 2.376], [7.47, 6.069, 7.548], [11.552, 5.728, 7.446], [6.577, 9.757, 9.326], [11.563, 8.081, 0.188], [11.082, 4.126, 12.463], [3.686, 6.973, 9.771], [2.079, 3.504, 11.244], [11.141, 2.11, 2.048], [13.488, 2.797, 8.54], [7.118, 10.5, 6.144], [12.505, 5.929, 3.501], [7.641, 4.557, 0.784], [1.437, 13.169, 2.528], [7.367, 8.545, 0.259], [14.056, 1.141, 14.265], [8.903, 12.956, 8.607], [0.443, 7.255, 7.155], [4.404, 10.173, 12.727]]}}, "structure_relaxed_by_dft": {"cubic_cell_side_angstrom": 14.516, "positions_angstrom": {"Ge": [[10.864, 12.54, 3.995], [7.317, 6.864, 12.709], [9.222, 11.383, 0.234], [11.384, 13.482, 9.352], [5.217, 0.684, 6.465], [5.584, 8.277, 11.334], [12.208, 4.14, 5.396], [14.092, 2.042, 11.088], [12.931, 9.667, 8.615], [7.434, 9.691, 3.793], [7.705, 3.24, 6.395], [0.573, 4.428, 5.156], [3.652, 1.713, 4.668], [7.573, 1.645, 9.844], [9.316, 5.102, 9.423], [5.364, 7.165, 1.5], [1.376, 8.392, 1.232], [3.191, 0.848, 9.62], [3.618, 0.994, 13.731], [11.401, 5.014, 1.228], [1.614, 7.943, 4.867], [1.0, 2.978, 1.256], [9.172, 10.749, 10.371], [0.801, 5.442, 12.687], [1.048, 4.657, 9.006], [8.616, 2.255, 1.746], [11.162, 0.965, 13.863], [4.188, 5.403, 5.851], [8.596, 3.603, 13.08], [11.466, 6.803, 12.536], [1.547, 12.096, 6.859], [11.288, 8.136, 5.395], [9.233, 7.238, 1.843], [6.076, 11.214, 2.22], [1.956, 9.043, 12.057], [2.662, 8.622, 8.147], [2.452, 11.27, 4.484], [3.945, 14.37, 2.871], [6.939, 0.783, 3.058], [9.522, 6.417, 5.974], [12.727, 13.731, 7.209], [1.565, 14.12, 13.454], [2.461, 12.029, 0.209], [5.578, 11.926, 11.08], [9.6, 11.521, 6.472]], "Te": [[7.783, 0.531, 5.651], [0.712, 0.097, 7.273], [12.276, 11.409, 10.62], [9.509, 4.197, 4.508], [3.532, 3.221, 0.658], [2.466, 3.465, 6.895], [12.747, 12.706, 1.971], [0.41, 10.268, 13.999], [5.535, 2.653, 8.239], [0.602, 2.148, 3.682], [5.028, 12.483, 4.395], [13.731, 6.966, 11.105], [10.303, 9.286, 7.831], [3.837, 9.353, 2.154], [5.498, 3.591, 4.231], [8.033, 12.314, 12.439], [2.501, 5.796, 3.627], [5.173, 13.865, 0.559], [9.419, 7.843, 11.261], [6.811, 7.122, 3.815], [14.201, 5.241, 0.712], [3.82, 9.089, 5.789], [10.026, 9.547, 3.254], [11.412, 0.425, 5.324], [9.614, 2.599, 8.26], [7.054, 4.138, 11.046], [0.094, 9.527, 3.516], [13.343, 11.307, 6.402], [4.288, 13.293, 8.032], [1.818, 10.831, 9.273], [11.24, 1.011, 10.944], [0.952, 14.107, 10.871], [2.832, 6.895, 13.513], [5.041, 0.629, 11.589], [8.38, 1.071, 13.824], [11.519, 12.726, 14.014], [8.564, 13.087, 2.441], [7.484, 6.112, 7.629], [11.664, 5.775, 7.528], [6.562, 9.839, 9.485], [11.689, 7.96, 0.294], [11.162, 4.122, 12.677], [3.791, 6.918, 9.828], [2.103, 3.519, 11.309], [11.245, 2.227, 2.012], [13.671, 2.782, 8.504], [7.19, 10.454, 6.247], [12.549, 6.127, 3.553], [7.61, 4.575, 0.749], [1.544, 13.332, 2.455], [7.391, 8.637, 0.267], [14.22, 1.262, 14.277], [8.854, 13.014, 8.662], [0.537, 7.347, 7.162], [4.402, 10.146, 12.894]]}}, "run_times": ["melt and quench on a learned NEP in LAMMPS, and an anneal on PET-MAD-S 1.6, 6 runs (100 atoms): 1,172 to 1,862 s each on 4 vCPUs (AMD EPYC).", "r²SCAN+rVV10 relaxation in VASP, 6 runs (100 atoms): 394 to 1,189 s each on 16 vCPUs (AMD EPYC, Intel Xeon).", "a step, with no result, 4 runs: 51 to 94 s each on 16 vCPUs (AMD EPYC, Intel Xeon).", "r²SCAN+rVV10 elastic constants in VASP, 6 runs (100 atoms): 526 to 1,320 s each on 16 vCPUs (AMD EPYC, Intel Xeon).", "HSE06 levels in VASP, 4 runs (100 atoms): 149 to 230 s each on 16 vCPUs (AMD EPYC, Intel Xeon).", "r²SCAN optical spectrum in VASP, 4 runs (100 atoms): 399 to 765 s each on 16 vCPUs (AMD EPYC, Intel Xeon)."]}